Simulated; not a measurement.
{"formula": "Nb3Au", "space_group": "Pm-3n", "property": "pair of antisites", "of": {"defect": "Au and Nb on each other's sites", "charge": 0}, "method": {"name": "r²SCAN supercell, relaxed in a fixed cell", "program": "dft", "known_error": "It wasn't checked against measurement; in seven tests a larger cell changed it by up to 0.34 eV, and may change it by more where the two atoms aren't neighbours or leave their sites."}, "notes": ["The values leave out spin–orbit coupling."], "caution": "The crystal's structure or ground state is in some doubt; see the notes after the results.", "values": {"energy_to_exchange_two_nearby_atoms_eV": null}, "structure": {"cell": {"a": 5.218}, "sites": [["Nb", "6c", 0.25, 0, 0.5], ["Au", "2a", 0, 0, 0]], "relaxed_in": "r²SCAN", "starting_structure": "a measured one from the Crystallography Open Database"}, "ground_state": {"method": "r²SCAN", "program": "dft", "energy_above_hull_meV_per_atom": 5, "magnetic_order": "ferromagnetic", "kind_of_order_is_decided_in_this_method": false}, "notes_on_the_results": {"notes": ["Its energy isn't settled. The crystal itself has a lower form, into which the defect lets it relax. With both atoms back on their own sites, the supercell of 64 atoms relaxes to 4 meV per atom under the crystal, or 0.28 eV in all. There Au has moved furthest, by 0.12 Å, and to within 0.1 Å the space group is Pbcm. In a metal, so small a gain may come from the sampling of k-points. In a supercell of 64 atoms that repeats every 10.4 Å, the calculation gave 0.28 eV for the exchange of Au–Nb (2.92 Å). The swap is set against the supercell relaxed without it, which lies 0.28 eV under the undistorted crystal. A lone swap's energy in this crystal may be very different, so nothing here counts as a value. A learned potential (PET-OMat) gave DFT its first guess.", "The remaining notes are on the crystal's structure and ground state.", "The magnetic order is undecided, since the lowest states are too close to rank with confidence. DFT often gives a metal weak moments that the real one lacks, so this one's may not be real."]}, "run_times": {"this_property": ["The learned potential PET-OMat, relaxations of a supercell with an antisite pair (64 atoms, 1 defect position): 24 s on 16 vCPUs (AMD EPYC).", "r²SCAN relaxation in a fixed cell, 4 runs (64 atoms, 3×3×3 k-mesh, spin-polarised): from 5.3 min (6 steps) to 6.9 min (8 steps) on 16 vCPUs (AMD EPYC), summing to 25 min.", "r²SCAN single point, 6 runs (64 atoms): from 2.4 min (3×3×3 k-mesh, spin-polarised) to 5.1 min (128 k-points) on 16 vCPUs (AMD EPYC), summing to 20 min.", "r²SCAN single point, 4 runs (8 atoms, spin-polarised): from 11 s (6×6×6 k-mesh) to 40 s (1,024 k-points) on 4 vCPUs (AMD EPYC), summing to 89 s.", "Together these used 12 vCPU-hours.", "Its runs, timed or not, include those on the perfect crystal."]}}